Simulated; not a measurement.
{"formula": "MgRh14Cu", "space_group": "P4/mmm", "property": "orbital make-up of the electronic states", "method": {"name": "r²SCAN, with Löwdin's projections of the states", "program": "our DFT code", "known_error": "In our tests on 61 crystals, our DFT code and VASP agreed within 0.05 eV on a centre and 1 point on a share nine times in ten, but another choice of orbitals often changes a share by 10 to 60% of itself, and typically moves a centre by 0.1 eV, or by 0.3 for an early metal's d and 0.7 for a metal's p."}, "notes": ["Our DFT code projects the states on free atoms' orbitals, made orthogonal by Löwdin's method, and our own script averages over energy, so counts and shares are approximate.", "A shell's centre is the mean energy of the middle 80% of its filled states, over all its element's atoms, and its marks are the means around their 10% and 90% points. Its count includes its share of the bonds, so a formally empty shell has one too.", "Energies are from the Fermi level, and states are counted down to −12 eV. A shell may have gaps between its marks, so its centre is a mean and needn't be a level. Weight in a distant band can pull a mark far out, and the centre too.", "Densities of states are of both spins, and are converged to about 5%, except beside narrow peaks and in dips. Those at the Fermi level are averaged over about 0.1 eV, so beside a steep edge they take in its tail.", "The rest of the states lies in shells that aren't named, such as most elements' outer s, or in no orbital, as between the atoms. Most metals' empty p shells aren't projected on, so their neighbours' counts and shares take in part of that weight."], "caution": "The crystal's structure or ground state is in some doubt; see the notes after the results.", "structure": {"cell": {"a": 5.371, "c": 7.618}, "sites": [["Mg", "1a", 0, 0, 0], ["Rh", "1b", 0, 0, 0.5], ["Rh", "1d", 0.5, 0.5, 0.5], ["Rh", "2e", 0, 0.5, 0.5], ["Rh", "2f", 0, 0.5, 0], ["Rh", "8r", 0.2519, 0.2519, 0.2533], ["Cu", "1c", 0.5, 0.5, 0]], "relaxed_in": "r²SCAN", "starting_structure": "a calculated one from the Alexandria database"}, "values": {"filled_shells": {"Rh 4d": {"electrons_per_atom": 8.2, "centre_eV": -2.93, "lower_mark_eV": -5.3, "upper_mark_eV": -0.6}, "Cu 3d": {"electrons_per_atom": 9.7, "centre_eV": -2.66, "lower_mark_eV": -4.2, "upper_mark_eV": -1.2}}, "states_at_the_fermi_level_per_eV_per_atom": 1.32, "mean_states_per_eV_per_atom_in_ranges_from_the_fermi_level": {"−1.5 to 0 eV": 1.35, "−0.3 to 0 eV": 1.23, "0 to 0.3 eV": 1.25, "0 to 1.5 eV": 0.9}, "shares_at_the_fermi_level_percent": {"Rh 4d": 90, "Cu 3d": 4, "the rest": 6}, "states_at_the_fermi_level_per_eV_per_atom_of_its_element": {"Rh 4d": 1.37, "Cu 3d": 0.79}}, "ground_state": {"method": "r²SCAN", "program": "our DFT code", "energy_above_hull_meV_per_atom": 45, "magnetic_order": "ferromagnetic", "kind_of_order_is_decided_in_this_method": false}, "notes_on_the_results": {"notes": ["Within 1.5 eV of the Fermi level the density of states, per eV and atom and averaged over about 0.1 eV, is highest (1.64) at −1.00 eV. Within 1.5 eV of the Fermi level it is lowest (0.25) at the upper end of that range.", "The remaining notes are on the crystal's structure and ground state.", "The magnetic order is undecided, since the lowest states are too close to rank with confidence. DFT often gives a metal weak moments that the real one lacks, so this one's may not be real."]}, "run_times": {"this_property": ["Our DFT code, r²SCAN single point with density of states, 2 runs (16 atoms, 1,296-point k-mesh for the density of states, spin-polarised): 1.9 min (245 k-points) and 3.1 min (700 k-points) on 16 vCPUs (Intel Xeon)."]}}